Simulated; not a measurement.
{"material": "amorphous Mo₆₈Ta₂₆Si₆", "nominal_atomic_percent": {"Mo": 68.0, "Si": 6.0, "Ta": 26.0}, "how_its_cells_were_made": "The learned potential PET-MAD-S 1.6 cooled 6 melts of about 100 atoms (starting temperature 2800 to 3400 K) at 30 to 100 K/ps, with its pressure corrected to DFT's, to 45% of their starting temperature, and then to 300 K in a few ps. VASP, in r²SCAN at one k-point, without spin, then relaxed each glass's atoms and volume at 0 K. So fast a quench leaves more disorder than a real glass has, and the composition may really crystallise or unmix.", "cell": "Number 6 of 6. One cell's values scatter about the glass's.", "atoms_in_the_cell": {"Mo": 68, "Si": 6, "Ta": 26}, "structure": {"method": "A learned potential's quench, relaxed in r²SCAN by VASP.", "cubic_cell_side_angstrom": 11.816, "positions_angstrom": {"Mo": [[0.68, 0.14, 2.53], [5.05, 11.61, 0.99], [1.69, 8.58, 10.69], [8.1, 9.17, 3.37], [11.58, 1.07, 11.43], [6.3, 7.39, 11.64], [0.84, 9.92, 6.73], [10.31, 8.87, 5.45], [5.26, 5.86, 1.99], [7.64, 8.85, 9.36], [1.63, 2.28, 0.68], [7.07, 6.14, 9.45], [3.54, 9.83, 5.69], [4.58, 3.62, 3.73], [3.52, 3.89, 1.39], [0.64, 10.58, 9.38], [9.5, 4.52, 4.36], [4.7, 5.05, 10.79], [7.63, 11.43, 8.7], [0.03, 0.65, 7.37], [0.92, 4.79, 1.64], [1.78, 0.29, 4.98], [9.28, 11.15, 10.69], [10.89, 3.86, 11.37], [3.46, 10.54, 3.03], [9.03, 6.5, 11.08], [4.66, 7.94, 9.84], [8.67, 2.35, 2.76], [0.67, 7.05, 3.29], [10.44, 8.42, 10.03], [10.04, 1.38, 9.32], [7.87, 6.81, 2.05], [2.11, 4.07, 10.81], [7.01, 1.43, 10.75], [7.65, 11.56, 1.49], [8.74, 11.73, 4.09], [4.79, 5.48, 7.83], [10.45, 5.63, 8.69], [10.11, 10.19, 8.11], [5.41, 10.22, 7.82], [6.04, 2.45, 1.21], [0.22, 3.36, 9.08], [2.23, 11.49, 0.38], [9.35, 0.42, 6.58], [11.18, 2.61, 2.21], [3.61, 1.24, 2.41], [6.03, 9.02, 1.91], [11.03, 1.98, 4.74], [3.88, 1.57, 5.52], [6.07, 3.57, 9.28], [5.61, 8.5, 4.78], [2.84, 11.71, 7.5], [10.57, 6.3, 5.95], [0.27, 4.61, 4.62], [9.05, 2.12, 0.21], [5.1, 0.95, 8.58], [1.82, 1.27, 9.49], [1.37, 2.59, 6.58], [7.02, 4.41, 3.72], [5.09, 5.94, 5.12], [4.0, 8.99, 0.47], [6.57, 0.51, 6.14], [1.19, 9.48, 4.29], [8.99, 7.53, 7.67], [2.96, 4.46, 5.92], [10.34, 3.37, 6.9], [6.32, 1.64, 3.67], [0.16, 7.73, 8.0]], "Si": [[0.69, 5.11, 7.14], [2.73, 5.43, 3.49], [8.26, 2.47, 5.32], [11.19, 11.25, 4.96], [9.96, 7.12, 3.49], [10.08, 0.28, 1.65]], "Ta": [[9.87, 5.0, 1.77], [1.89, 2.79, 3.63], [11.4, 10.24, 0.16], [10.63, 9.68, 2.78], [0.33, 6.14, 10.78], [2.74, 6.55, 0.59], [2.45, 6.01, 9.04], [6.24, 10.35, 10.92], [2.92, 8.71, 8.08], [3.53, 7.89, 3.25], [8.58, 9.09, 0.41], [1.95, 7.15, 5.77], [5.67, 3.2, 6.26], [7.27, 4.6, 0.3], [3.41, 3.17, 8.4], [8.82, 3.86, 9.71], [7.79, 9.73, 6.33], [4.09, 1.89, 11.09], [6.03, 7.64, 7.29], [3.52, 10.76, 10.01], [1.51, 9.15, 1.69], [5.93, 10.95, 3.98], [11.07, 7.52, 1.0], [7.77, 2.14, 7.89], [7.83, 6.97, 5.02], [7.79, 4.95, 6.93]]}}, "density": {"method": "The volume that VASP's r²SCAN gave after the learned potential's quench.", "known_error": "Against 31 measured amorphous metals it was 3% high on average, and its root-mean-square error in a change was 9%.", "g_per_cm3": 11.5}, "resistivity": {"method": "Calculated by the Kubo–Greenwood formula, in r²SCAN without spin, by our plane-wave PAW DFT code, at 500 eV on a shifted 3×3×3 mesh. The formula's delta function is broadened to a half-width of 0.1 eV at 1/e of its height. The conductivity is averaged over the axes. The structure is VASP's relaxed one, with no thermal motion, so the temperature enters only by the Fermi function. Spin–orbit coupling, localisation beyond the cell, and a real sample's impurities, voids and surfaces are left out.", "known_error": "It narrowly missed our bar on 93 measured amorphous metals with under 40% of Mn, Fe and Co. It was about 10% low on average, and the root-mean-square error of the logarithm was 26% (32% among films), against 53% for one constant. By a split made afterwards, the 71 that are based on transition metals give 21% against 28%, with 83% of clearly different pairs in the right order, where our bar is 85%. All ten that measure over 300 µΩ cm came out at 0.4 to 0.7 of that. Only one of the 93 held nitrogen, and none was a boride or phosphide of an early transition metal.", "at_300_k_microohm_cm": 127.0, "at_other_broadenings_microohm_cm": {"0.05 eV": 126.0, "0.2 eV": 123.0, "0.4 eV": 119.0}, "notes_on_the_results": {"cautions": ["Among the checked alloys that were calculated at 100 to 200 µΩ cm, one constant did as well as this method (22%), so a small difference from another such alloy may not be real."]}}, "density_of_states": {"method": "Our sums over the same levels, in r²SCAN without spin, by our plane-wave PAW DFT code, each broadened by exp(−x²/s²) with s = 0.15 eV, and counting both spins.", "known_error": "It wasn't checked against measurements. A measured Sommerfeld coefficient is larger than the bare one, by the electrons' coupling to vibrations and spins.", "at_the_fermi_level_per_ev_and_atom": 0.75}, "run_times": ["r²SCAN ground state and Kubo–Greenwood sums in our DFT code (100 atoms): 343 s on 16 vCPUs (AMD EPYC)."]}